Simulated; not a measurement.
{"material": "amorphous SnO₂", "defect": "Cu in place of Sn", "method": "These results are calculated by density functional theory, in the hybrid HSE06 unless a key names another functional. The film is modelled by 6 periodic cells, with no surface, which were chosen from 8 for a low energy and a wide gap. First the learned potential PET-MAD-S 1.6 quenched them from the melt at about 60 K/ps, with springs to keep hot anions from pairing. r²SCAN then aged each by keeping whichever of over 100 local disturbances lowered it, and r²SCAN+rVV10 relaxed it to zero stress. Plain r²SCAN then relaxed its atoms once more. Each site is a random Sn atom of a cell. The film only relaxes about the defect, and isn't melted or annealed with it, so an impurity that was there during growth may be bonded otherwise. Our plane-wave PAW DFT code relaxed each charge at fixed volume and spin, first in r²SCAN (500 eV) from distorted starts and from the neighbouring charges' structures, and then in HSE06 (450 eV) from the best of those, at the k-point (¼, ¼, ¼), with Γ too for the band edges. Spin–orbit coupling and zero-point motion are left out. Charged cells have Kumagai and Oba's correction, and vertical levels that of Gake et al., both in our own code, with the film's dielectric constants from perturbation theory in r²SCAN, at Γ in one to three of its cells.", "known_error": "In our tests, mostly on vacancies, H and main-group guests in oxides and nitrides, a site's thermodynamic level in HSE06 moved by 0.05 eV in VASP at the same structures (root mean square), by 0.2 in a cell four times as large, and by 0.2 with 60% more starts, which moved a mean of six sites by 0.1. Most hardly moved, and a few by 1 eV or more. Those starts moved HSE06's vertical levels by 0.4 eV, and formation energies in both HSE06 and r²SCAN by 0.2, apart from two sites in Si₃N₄. Where we compared them, HSE06's gaps of such cells lay from about 1.5 eV under measured ones (SiO₂ and AlN) to about 1 over (Nb₂O₅), so whether a level near an edge is in a real film's gap isn't settled.", "check_against_measurements": "In HSE06, eleven vertical levels in amorphous oxides were 0.9 eV from measured absorption, photoemission and detrapping energies (root mean square), which misses our bar of 0.6, though an absorption also has the attraction that these leave out. The error in a change was 1.2 eV, against 2.1 for predicting none. HSE06's thermodynamic levels in two silicate glasses failed against redox potentials in melts: under 80% of pairs were in order, and changes were worse than predicting none. A melt compensates each charge and these cells don't, and the errors follow the defect's charge, by about 1 eV for each unit.", "definitions": "A level is the Fermi level at which two relaxed charges are equal in energy, whatever barrier lies between them. A vertical level keeps the atoms of its first charge, and has no attraction between electron and hole. Each method's edges are its own highest filled and lowest empty levels of the same cell with nothing added. They can be tail states, and they and the film's own traps can lie on the miscoordinated atoms that a fast quench leaves. U is the level at which a charge gains an electron less that at which it loses one. It is given only at sites where every carrier is on or beside the defect, and the spin on the Cu changes in both steps with no bond between anions made or broken, so its mean needn't be the difference of the mean levels. A carrier counts as spread if under about half of it lies in a sphere of 15 atoms' volume. So small a cell can't hold a shallow, hydrogen-like state. A state with no unpaired electron is spin-restricted. Each method has its own state of each charge, which is the lowest that it found, except that one with a spread carrier has to be 0.7 eV lower to count, and one with a carrier trapped elsewhere 0.5 eV. Charges that weren't tried can be lower, as the film itself can trap further carriers. A bond is any contact within 0.45 Å of the covalent radii's sum that no third atom bridges at over 80°. Formation energies have the Fermi level at the method's own valence edge, and exchange atoms with fcc Cu and grey Sn. They leave out what the glass itself gained, where undoing the defect shows a gain. If the Cu held all the change, its formal valence would be the charge plus 4. An atom's spin or share is that in its Voronoi cell.", "charges_tried": ["0", "−1", "−2", "−3"], "site": "1 of 6", "place_angstrom": [9.67, 4.19, 1.18], "bonds_of_the_Sn_that_was_there_in_r2scan": "O at 1.94, O at 2.04, O at 2.08, O at 2.08, O at 2.19, O at 2.22 Å", "the_host_cells_atoms_by_number_of_bonds_in_r2scan": {"O": {"2": 5, "3": 62, "4": 3}, "Sn": {"5": 4, "6": 29, "7": 2}}, "structure_before_relaxing_made_from_the_r2scan_host": {"lattice_angstrom": [[10.602, -0.053, 0.239], [-0.054, 11.12, -0.264], [0.242, -0.263, 10.924]], "positions_angstrom": {"O1": [1.65, 2.74, 5.68], "O2": [2.66, 5.49, 4.96], "O3": [7.41, 0.37, 5.89], "O4": [7.92, 1.94, 10.71], "O5": [7.89, 7.02, 9.37], "O6": [4.14, 10.23, 9.63], "O7": [2.91, 3.25, 3.35], "O8": [1.44, 6.96, 2.18], "O9": [3.65, 5.37, 1.95], "O10": [7.03, 9.07, 6.51], "O11": [3.47, 8.07, 3.47], "O12": [10.65, 2.33, 10.8], "O13": [3.92, 4.09, 7.29], "O14": [6.04, 5.16, 8.95], "O15": [4.78, 7.56, 8.81], "O16": [5.11, 10.48, 3.61], "O17": [9.92, 7.52, 5.98], "O18": [1.2, 3.6, 8.35], "O19": [5.1, 0.08, 7.73], "O20": [2.6, 2.43, 0.7], "O21": [1.76, 8.04, 5.67], "O22": [6.8, 9.24, 9.36], "O23": [4.66, 9.25, 1.39], "O24": [6.0, 4.23, 0.2], "O25": [6.29, 0.24, 0.86], "O26": [1.23, 9.69, 3.37], "O27": [10.28, 8.67, 0.26], "O28": [3.11, 0.75, 3.04], "O29": [4.24, 9.07, 6.22], "O30": [2.21, -0.26, 6.39], "O31": [0.73, 4.78, 10.64], "O32": [10.18, 0.69, 7.74], "O33": [8.98, 3.09, 8.54], "O34": [6.59, 1.6, 3.68], "O35": [6.72, 6.08, 1.84], "O36": [3.02, 1.63, 8.25], "O37": [5.17, 6.5, 6.67], "O38": [0.28, 1.32, 3.95], "O39": [4.67, 1.36, 5.63], "O40": [7.97, 6.03, 4.22], "O41": [9.54, 6.23, 1.57], "O42": [0.48, 0.4, 1.63], "O43": [7.64, 8.59, 0.93], "O44": [5.81, 3.66, 4.88], "O45": [5.17, 2.55, 1.91], "O46": [4.93, 7.05, 0.31], "O47": [6.6, 2.84, 7.31], "O48": [5.47, 1.95, 9.53], "O49": [8.61, 4.67, 10.46], "O50": [2.73, 6.84, 10.25], "O51": [7.82, 0.35, 8.64], "O52": [9.52, 8.58, 3.3], "O53": [3.47, 4.07, 9.98], "O54": [8.45, 3.22, 2.33], "O55": [2.49, 6.27, 7.48], "O56": [9.6, 10.63, 10.35], "O57": [7.67, 5.95, 6.82], "O58": [8.22, 11.07, 2.39], "O59": [10.66, 5.15, 7.08], "O60": [10.64, 6.65, 9.26], "O61": [1.75, 9.07, 8.59], "O62": [0.66, 3.79, 2.19], "O63": [6.53, 8.31, 3.24], "O64": [2.26, 9.52, 0.71], "O65": [1.62, 0.42, 9.66], "O66": [8.85, 3.56, 5.44], "O67": [9.93, 10.46, 5.32], "O68": [9.52, 8.97, 8.14], "O69": [0.2, 5.81, 4.02], "O70": [4.99, 6.31, 4.19], "Sn71": [1.95, 5.13, 3.09], "Sn72": [6.92, 5.88, 10.75], "Sn73": [9.34, 5.52, 5.63], "Sn74": [7.15, 1.9, 1.73], "Sn75": [8.64, 10.34, 6.86], "Sn76": [3.64, 7.3, 5.5], "Sn77": [6.51, 9.97, 2.09], "Sn78": [0.96, 10.14, 10.61], "Sn79": [3.13, 9.88, 2.65], "Sn80": [7.07, 3.28, 9.33], "Sn81": [10.19, 4.69, 9.04], "Sn82": [4.15, 3.81, 0.77], "Sn83": [4.93, 7.07, 2.36], "Sn84": [4.71, 2.22, 7.49], "Sn85": [6.59, 7.56, 7.84], "Sn86": [0.79, 0.98, 5.91], "Sn87": [2.92, 10.64, 7.94], "Sn88": [4.02, 8.39, 10.51], "Sn89": [3.98, 5.65, 8.75], "Sn90": [5.54, 10.44, 5.61], "Sn91": [6.33, 5.49, 5.34], "Sn92": [4.56, 2.13, 3.8], "Sn93": [0.55, 7.86, 4.03], "Sn94": [8.71, 8.8, 10.06], "Sn95": [9.99, 10.62, 3.24], "Sn96": [6.08, -0.03, 9.67], "Sn97": [1.54, 1.96, 2.46], "Sn98": [2.0, 2.49, 9.81], "Sn99": [9.46, 1.25, 9.55], "Sn100": [8.16, 7.27, 2.6], "Sn101": [7.34, 2.36, 5.42], "Sn102": [0.69, 6.99, 0.25], "Sn103": [2.0, 4.42, 6.6], "Sn104": [0.64, 7.77, 7.4], "Cu105": [9.67, 4.19, 1.18]}}, "gap_in_hse06_ev": 2.41, "gap_in_r2scan_ev": 1.31, "levels": [{"charges": "0/−1", "above_valence_edge_in_hse06_ev": 1.23, "below_conduction_edge_in_hse06_ev": 1.18, "above_valence_edge_in_r2scan_ev": 0.49, "notes_on_hse06": ["Here the spin changes on the atoms beside the Cu, and hardly on the Cu itself."]}, {"charges": "−1/−2", "above_valence_edge_in_hse06_ev": 1.57, "below_conduction_edge_in_hse06_ev": 0.85, "above_valence_edge_in_r2scan_ev": 1.38}, {"charges": "−2/−3", "above_valence_edge_in_hse06_ev": null, "below_conduction_edge_in_hse06_ev": null, "above_valence_edge_in_r2scan_ev": 3.04, "notes_on_hse06": ["Here there is no value, as a carrier is spread over the cell at charge −3."]}], "vertical_levels": [{"from_charge": "0", "to_charge": "−1", "above_valence_edge_in_hse06_ev": 2.5, "below_conduction_edge_in_hse06_ev": -0.09, "notes_on_hse06": ["Here it lies within the conduction band."]}, {"from_charge": "−1", "to_charge": "0", "above_valence_edge_in_hse06_ev": 0.26, "below_conduction_edge_in_hse06_ev": 2.15}, {"from_charge": "−1", "to_charge": "−2", "above_valence_edge_in_hse06_ev": 3.0, "below_conduction_edge_in_hse06_ev": -0.59, "notes_on_hse06": ["Here it lies within the conduction band."]}, {"from_charge": "−2", "to_charge": "−1", "above_valence_edge_in_hse06_ev": 0.76, "below_conduction_edge_in_hse06_ev": 1.66}], "states_in_hse06": [{"charge": "0", "unpaired_electrons": 1, "carriers": "on or beside the defect", "lowest_of_the_charges_tried_at_fermi_levels": "below 1.23 eV", "formation_energy_in_r2scan_ev": 5.44, "bonds_of_the_added_Cu": "O at 1.77, O at 1.84, O at 1.86, O at 1.96, O at 2.18 Å", "atoms_with_most_spin": [{"atom": "O54", "spin": 0.84, "from_the_added_atom_angstrom": 1.8, "bonds": "Cu at 1.84, Sn at 2.06 Å"}, {"atom": "O4", "spin": 0.14, "from_the_added_atom_angstrom": 3.1, "bonds": "Sn at 2.00, Sn at 2.05, Sn at 2.15 Å"}], "other_minima": [{"uncorrected_energy_over_this_in_hse06_ev": 0.12, "unpaired_electrons": 3}, {"uncorrected_energy_over_this_in_hse06_ev": 0.14, "unpaired_electrons": 1}, {"uncorrected_energy_over_this_in_hse06_ev": 0.16, "unpaired_electrons": 3}, {"uncorrected_energy_over_this_in_hse06_ev": 0.21, "unpaired_electrons": 1}], "unpaired_electrons_tried_in_either_method": [1, 3], "starts": {"HSE06": 7, "r²SCAN": 18}, "largest_force_ev_per_angstrom": 0.025, "relaxed_positions_of_atoms_that_moved_over_0.15_angstrom": {"O3": [7.47, 0.46, 6.0], "O4": [8.1, 1.91, 10.89], "O7": [3.06, 3.24, 3.37], "O12": [10.71, 2.44, 11.03], "O14": [5.83, 5.63, 8.82], "O15": [4.52, 7.78, 8.66], "O16": [5.31, 10.52, 3.64], "O24": [5.89, 4.3, -0.09], "O29": [4.18, 9.22, 6.18], "O33": [9.15, 2.86, 8.63], "O34": [6.74, 1.76, 3.76], "O35": [6.71, 6.04, 1.67], "O36": [3.1, 1.46, 8.44], "O37": [5.15, 6.69, 6.48], "O39": [4.82, 1.43, 5.69], "O41": [9.53, 6.11, 1.41], "O45": [5.34, 2.61, 1.94], "O47": [6.6, 2.92, 7.47], "O49": [8.41, 4.71, 10.01], "O51": [7.9, 0.32, 8.79], "O54": [8.53, 3.38, 1.93], "O56": [9.54, 10.58, 10.5], "O62": [0.79, 3.76, 2.28], "O63": [6.52, 8.2, 3.15], "O65": [1.14, 0.63, 9.65], "O70": [4.91, 6.22, 4.06], "Sn72": [6.87, 5.91, 10.59], "Sn74": [7.27, 1.76, 1.83], "Sn80": [7.27, 3.08, 9.42], "Sn85": [6.44, 7.52, 7.88], "Sn87": [3.14, 10.46, 7.71], "Sn89": [3.82, 5.74, 8.83], "Sn99": [9.68, 1.15, 9.64], "Sn100": [8.18, 7.16, 2.48], "Sn101": [7.32, 2.43, 5.6], "Cu105": [9.89, 4.22, 1.02]}}, {"charge": "−1", "unpaired_electrons": 0, "carriers": "on or beside the defect", "lowest_of_the_charges_tried_at_fermi_levels": "above 1.23 eV and below 1.57 eV", "formation_energy_in_r2scan_ev": 5.93, "correction_included_in_hse06_ev": 0.25, "bonds_of_the_added_Cu": "O at 1.80, O at 1.82, O at 1.88, O at 2.04, O at 2.19 Å", "other_minima": [{"uncorrected_energy_over_this_in_hse06_ev": 0.01, "unpaired_electrons": 2}], "unpaired_electrons_tried_in_either_method": [0, 2], "starts": {"HSE06": 2, "r²SCAN": 17}, "largest_force_ev_per_angstrom": 0.029, "relaxed_positions_of_atoms_that_moved_over_0.15_angstrom": {"O7": [3.05, 3.24, 3.37], "O12": [10.65, 2.38, 11.0], "O14": [5.82, 5.62, 8.82], "O15": [4.51, 7.78, 8.66], "O16": [5.26, 10.5, 3.65], "O24": [5.88, 4.3, -0.11], "O29": [4.18, 9.21, 6.18], "O33": [9.15, 2.87, 8.58], "O34": [6.72, 1.71, 3.72], "O35": [6.69, 6.06, 1.68], "O36": [3.08, 1.47, 8.42], "O37": [5.14, 6.67, 6.48], "O39": [4.81, 1.43, 5.67], "O41": [9.48, 6.12, 1.4], "O45": [5.35, 2.68, 1.93], "O49": [8.38, 4.71, 9.99], "O54": [8.63, 3.33, 2.16], "O56": [9.54, 10.58, 10.48], "O62": [0.83, 3.77, 2.24], "O65": [1.16, 0.59, 9.63], "O70": [4.93, 6.25, 4.06], "Sn72": [6.86, 5.91, 10.59], "Sn74": [7.35, 1.92, 1.78], "Sn80": [7.25, 3.1, 9.36], "Sn85": [6.43, 7.51, 7.87], "Sn87": [3.13, 10.48, 7.73], "Sn89": [3.8, 5.75, 8.85], "Sn99": [9.64, 1.15, 9.61], "Cu105": [9.81, 4.13, 1.06]}}, {"charge": "−2", "unpaired_electrons": 1, "carriers": "on or beside the defect", "lowest_of_the_charges_tried_at_fermi_levels": "above 1.57 eV", "formation_energy_in_r2scan_ev": 7.31, "correction_included_in_hse06_ev": 0.71, "bonds_of_the_added_Cu": "O at 1.84, O at 1.92, O at 2.06, O at 2.20, O at 2.32 Å", "atoms_with_most_spin": [{"atom": "Cu105", "spin": 0.78}], "unpaired_electrons_tried_in_either_method": [1], "starts": {"HSE06": 1, "r²SCAN": 12}, "largest_force_ev_per_angstrom": 0.021, "relaxed_positions_of_atoms_that_moved_over_0.15_angstrom": {"O12": [10.7, 2.21, 10.7], "O41": [9.41, 6.31, 1.38], "O49": [8.41, 4.71, 10.15], "O65": [1.73, 0.33, 9.72], "Sn74": [7.16, 2.06, 1.69]}}, {"charge": "−3", "unpaired_electrons": 2, "carriers": "some spread over the cell", "formation_energy_in_r2scan_ev": 10.35, "bonds_of_the_added_Cu": "O at 1.85, O at 1.92, O at 2.06, O at 2.21, O at 2.33 Å", "atoms_with_most_spin": [{"atom": "Cu105", "spin": 0.78}], "other_minima": [{"uncorrected_energy_over_this_in_hse06_ev": 0.79, "unpaired_electrons": 0, "carriers": "on or beside the defect"}], "unpaired_electrons_tried_in_either_method": [0, 2], "starts": {"HSE06": 2, "r²SCAN": 11}, "largest_force_ev_per_angstrom": 0.021, "relaxed_positions_of_atoms_that_moved_over_0.15_angstrom": {"O12": [10.7, 2.21, 10.69], "O41": [9.41, 6.31, 1.38], "O49": [8.42, 4.69, 10.16], "O65": [1.74, 0.33, 9.71], "Sn74": [7.16, 2.06, 1.68]}}]}